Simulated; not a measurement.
{"material": "amorphous Al₇₉B₂₁ oxide", "family": "silicate glasses and oxynitrides", "design": {"base": "Al", "second": "B", "second_percent": 21, "third": null, "third_percent": 0, "fourth": null, "fourth_percent": 0, "nitrogen": 0}, "nominal_atomic_percent": {"Al": 31.6, "B": 8.4, "O": 60.0}, "method": "One cell of this glass, which learned potentials quenched from the melt and DFT then relaxed. One cell's values scatter about the glass's. Springs kept the hot anions from pairing. So fast a quench leaves more disorder than a real glass has, and the composition may really crystallise or unmix. VASP then calculated the cells in r²SCAN+rVV10 at one k-point, without spin. A learned potential proposes how the ions follow a strain or a field, and directions in which it slides are pinned. That can leave one cell's modulus a fifth too high. The moduli are Voigt's averages, an upper bound. Neighbours are counted within 1.32 times the cation's usual distance to its three nearest anions, and their means are over the cations. The mean bond length averages each kind of bond's median. The formation energy is from the elements' crystals and molecules, with no correction. The electrons' responses are plain r²SCAN's. The spectrum is of independent electrons on a finer mesh, with the empty bands raised by HSE06's shift. Tauc's line is fitted where α is 30,000 to 200,000 per cm, and no gap is given where it ends well below the cells' lowest transitions. The index is at 633 nm, from ε∞ in a finite field, with that spectrum's dispersion.", "check_against_measurements": {"summary": "Against measurements on dense films and bulk glasses of oxides and oxynitrides, this method's mean error, and its root-mean-square error in a change, were: density 1% low and 5% (45 cases); Young's modulus 18% low and 21% (29 cases); index 1% high and 3% (34 cases); dielectric constant κ 3% low and 37% (76 cases); Tauc gap 13% low and 23% (31 cases, and 1 with no value). Over amorphous materials of all sorts, they were 1% high and 2% for 50 bond lengths, and 1% high and 13% for 53 coordination numbers. No formation energy or thermal conductivity was compared.", "properties": {"density": {"bar": "met", "least_change_taken_as_resolved": "12%"}, "Young's modulus": {"bar": "missed, with an error in a change of 21% (23% among films), against a bar of 11% and 64% for predicting no change", "least_change_taken_as_resolved": "26%"}, "refractive index": {"bar": "missed, with an error in a change of 4.1% among films, against a bar of 3.5% and 19% for predicting no change", "least_change_taken_as_resolved": "7%"}, "dielectric constant κ": {"bar": "missed, with an error in a change of 37% (45% among films), against a bar of 15% and 90% for predicting no change", "least_change_taken_as_resolved": "45%"}, "Tauc gap": {"bar": "missed, with an error in a change of 23%, against a bar of 9% and 39% for predicting no change", "least_change_taken_as_resolved": "26%"}, "mean bond length": {"bar": "missed, with an error in a change of 2.7% among films, against a bar of 2% and 22% for predicting no change", "least_change_taken_as_resolved": "4%"}, "mean coordination number": {"bar": "missed, with an error in a change of 13% (15% among films), against a bar of 10% and 69% for predicting no change", "least_change_taken_as_resolved": "17%"}}}, "atoms_in_the_cell": {"Al": 32, "B": 8, "O": 60}, "density_g_per_cm3": 2.946, "youngs_modulus_gpa": 139.863, "mean_coordination": 4.25, "mean_bond_length_angstrom": 1.746, "formation_energy_ev_per_atom": -3.059, "static_dielectric_constant": 7.282, "refractive_index": 1.643, "tauc_gap_ev": 5.937, "bulk_modulus_gpa": 115.807, "shear_modulus_gpa": 53.847, "electronic_dielectric_constant": 2.664, "hse06_gap_between_levels_at_gamma_ev": 5.434, "failures": [], "structure_from_the_learned_potential": {"cubic_cell_side_angstrom": 10.248, "positions_angstrom": {"Al": [[6.075, 8.108, 6.64], [3.625, 6.011, 0.541], [0.233, 6.367, 3.647], [3.518, 10.23, 7.846], [2.874, 4.885, 2.986], [0.086, 3.995, 2.113], [6.375, 0.183, 2.419], [3.459, 7.234, 3.481], [0.807, 5.058, 6.534], [7.94, 5.648, 1.529], [8.795, 1.384, 9.341], [10.063, 1.276, 2.143], [3.888, 1.853, 3.241], [6.646, 7.561, 3.884], [1.986, 3.459, 0.031], [9.429, 4.536, 9.4], [9.939, 9.748, 6.921], [9.08, 8.91, 3.237], [4.484, 9.495, 4.646], [8.235, 7.312, 8.714], [7.158, 0.736, 5.179], [5.702, 1.61, 9.908], [3.832, 5.801, 6.306], [6.42, 9.354, 9.656], [7.347, 2.701, 2.488], [5.649, 4.781, 2.78], [2.024, 8.024, 9.758], [0.922, 0.129, 9.686], [8.919, 6.973, 5.949], [2.992, 3.215, 7.217], [3.686, 9.418, 1.484], [1.314, 2.811, 4.628]], "B": [[2.397, 0.688, 5.809], [9.444, 8.435, 0.486], [10.014, 0.712, 4.823], [5.436, 4.381, 9.179], [1.843, 5.449, 8.464], [6.779, 3.466, 5.307], [2.277, 1.155, 1.131], [7.178, 5.004, 7.276]], "O": [[2.177, 6.297, 9.521], [6.794, 2.268, 5.891], [10.056, 0.083, 3.463], [5.086, 0.623, 3.683], [0.966, 0.186, 5.764], [2.774, 4.509, 1.168], [8.734, 3.043, 9.003], [9.575, 8.153, 1.781], [2.041, 1.708, 10.011], [2.641, 1.582, 4.625], [8.493, 5.946, 10.072], [3.304, 9.014, 3.191], [3.401, 7.86, 0.606], [7.181, 0.714, 9.357], [3.334, 9.836, 5.985], [4.18, 3.58, 3.173], [7.044, 4.631, 5.977], [2.211, 5.955, 7.14], [6.639, 3.665, 3.921], [8.169, 5.985, 7.444], [1.814, 6.582, 2.918], [1.546, 3.549, 6.175], [5.002, 3.088, 9.397], [1.957, 9.984, 0.947], [5.007, 7.835, 4.28], [7.523, 1.16, 3.461], [10.036, 2.071, 4.666], [3.64, 1.125, 1.618], [0.332, 5.247, 8.229], [8.215, 8.544, 10.097], [3.338, 5.81, 4.617], [4.305, 6.013, 2.309], [4.653, 7.206, 6.854], [2.181, 9.384, 8.611], [4.825, 0.161, 9.02], [9.395, 8.101, 7.297], [6.843, 6.271, 2.783], [0.307, 8.473, 9.909], [8.869, 0.139, 5.608], [9.108, 2.755, 2.203], [5.574, 9.419, 1.093], [10.039, 5.668, 5.326], [6.322, 1.669, 1.372], [6.692, 8.206, 8.305], [6.509, 4.578, 8.334], [7.327, 9.001, 3.149], [1.445, 1.939, 2.05], [2.76, 1.449, 7.119], [0.367, 4.071, 0.395], [10.0, 0.503, 8.33], [4.272, 4.153, 6.637], [1.287, 4.094, 3.44], [7.277, 7.405, 5.509], [6.004, 9.728, 5.82], [2.375, 4.073, 8.676], [9.723, 0.715, 0.514], [9.617, 7.759, 4.394], [4.921, 5.465, 9.788], [9.446, 5.47, 2.487], [6.877, 4.205, 1.532]]}}, "structure_relaxed_by_dft": {"cubic_cell_side_angstrom": 10.248, "positions_angstrom": {"Al": [[6.072, 8.111, 6.643], [3.616, 6.02, 0.541], [0.23, 6.362, 3.65], [3.527, 10.226, 7.844], [2.876, 4.885, 2.988], [0.096, 3.991, 2.107], [6.38, 0.183, 2.421], [3.46, 7.232, 3.485], [0.803, 5.056, 6.535], [7.944, 5.653, 1.529], [8.796, 1.39, 9.341], [10.044, 1.275, 2.153], [3.891, 1.852, 3.247], [6.649, 7.557, 3.888], [1.984, 3.465, 0.027], [9.425, 4.544, 9.389], [9.945, 9.75, 6.923], [9.083, 8.909, 3.245], [4.487, 9.492, 4.646], [8.246, 7.32, 8.71], [7.172, 0.729, 5.178], [5.701, 1.596, 9.915], [3.837, 5.805, 6.308], [6.429, 9.346, 9.662], [7.347, 2.704, 2.482], [5.649, 4.781, 2.761], [2.021, 8.033, 9.763], [0.923, 0.133, 9.685], [8.917, 6.967, 5.953], [2.994, 3.213, 7.227], [3.684, 9.42, 1.488], [1.314, 2.816, 4.632]], "B": [[2.401, 0.689, 5.812], [9.437, 8.436, 0.489], [10.022, 0.709, 4.824], [5.433, 4.379, 9.179], [1.843, 5.455, 8.465], [6.777, 3.468, 5.298], [2.268, 1.157, 1.137], [7.178, 5.005, 7.274]], "O": [[2.174, 6.307, 9.522], [6.8, 2.263, 5.877], [10.07, 0.076, 3.466], [5.085, 0.617, 3.678], [0.969, 0.186, 5.77], [2.758, 4.519, 1.171], [8.739, 3.047, 8.984], [9.562, 8.157, 1.785], [2.031, 1.711, 10.01], [2.643, 1.587, 4.622], [8.498, 5.954, 10.073], [3.306, 9.012, 3.196], [3.399, 7.865, 0.61], [7.186, 0.711, 9.369], [3.34, 9.834, 5.985], [4.182, 3.578, 3.16], [7.041, 4.636, 5.97], [2.21, 5.957, 7.131], [6.632, 3.668, 3.907], [8.182, 5.982, 7.447], [1.815, 6.583, 2.931], [1.551, 3.547, 6.18], [5.014, 3.078, 9.4], [1.952, 9.981, 0.948], [5.009, 7.83, 4.279], [7.532, 1.16, 3.459], [10.039, 2.072, 4.67], [3.632, 1.127, 1.622], [0.333, 5.248, 8.23], [8.206, 8.544, 10.098], [3.354, 5.799, 4.616], [4.303, 6.014, 2.304], [4.641, 7.219, 6.857], [2.182, 9.392, 8.613], [4.83, 0.157, 9.016], [9.399, 8.105, 7.297], [6.846, 6.275, 2.778], [0.304, 8.475, 9.911], [8.87, 0.134, 5.611], [9.108, 2.764, 2.212], [5.575, 9.425, 1.094], [10.034, 5.658, 5.323], [6.322, 1.67, 1.376], [6.697, 8.206, 8.301], [6.505, 4.591, 8.335], [7.327, 9.002, 3.157], [1.427, 1.941, 2.054], [2.77, 1.45, 7.121], [0.359, 4.068, 0.385], [9.999, 0.507, 8.333], [4.274, 4.158, 6.652], [1.286, 4.099, 3.445], [7.272, 7.397, 5.516], [6.013, 9.725, 5.811], [2.379, 4.075, 8.679], [9.716, 0.716, 0.518], [9.61, 7.749, 4.397], [4.901, 5.462, 9.783], [9.454, 5.469, 2.482], [6.883, 4.209, 1.519]]}}, "run_times": ["melt and quench on the learned potential PET-MAD-S 1.6, 6 runs (100 atoms): 6,317 to 7,659 s each on 4 vCPUs (AMD EPYC).", "r²SCAN+rVV10 relaxation in VASP, 6 runs (100 atoms): 171 to 390 s each on 16 vCPUs (AMD EPYC, Intel Xeon).", "r²SCAN response to a field in VASP, 4 runs (100 atoms): 382 to 1,039 s each on 16 vCPUs (AMD EPYC, Intel Xeon).", "r²SCAN+rVV10 force constants in VASP, 4 runs (100 atoms): 320 to 530 s each on 16 vCPUs (AMD EPYC, Intel Xeon).", "r²SCAN+rVV10 elastic constants in VASP, 6 runs (100 atoms): 412 to 777 s each on 16 vCPUs (AMD EPYC, Intel Xeon).", "HSE06 levels in VASP, 4 runs (100 atoms): 84 to 112 s each on 16 vCPUs (AMD EPYC, Intel Xeon).", "r²SCAN optical spectrum in VASP, 4 runs (100 atoms): 263 to 402 s each on 16 vCPUs (AMD EPYC, Intel Xeon)."]}